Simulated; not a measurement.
{"what": "The least recoil energy that knocks F off a surface, as in sputtering and in the ion step of plasma atomic layer etching", "surface": "bare Al(111), then modified (added F: 24 in the cell, or 29.0 per nm²)", "kick": "It's given to the F atom, along the outward normal.", "series": "Other records change the material, its ending, the modifier, its coverage, the kicked atoms or the angle.", "method": "Born–Oppenheimer molecular dynamics in plane-wave PAW DFT, with r²SCAN in VASP, a cutoff of 400 eV and no dipole correction. It has a shifted 2×2 mesh, Gaussian smearing of 0.2 eV, whose free energy it follows, and the PAW files Al and F.", "search": "The kicked atoms are given one common velocity, and the rest start still, at 0 K. Velocity Verlet moves them on VASP's forces, with no thermostat and a time step that keeps each move under about 0.1 Å. As bonds stretch, the electrons are solved again from spin-polarised starts, and a lower state is taken. A trial near the threshold then goes back to about where that state became the lower. The energy that it still gains is added to the outward motion of the kicked atoms and their ligands. A trial ends once the leading atom has turned back, or has come clear, with whatever it carries, by 2.5 Å more than the covalent radii's sum and at least 4 Å, or by 0.8 Å less once it's over the whole slab and pulled by under 0.2 eV/Å. One that does neither in 1.6 ps or 700 steps, or that nears the slab's next image, counts as not leaving. One that is clear counts as leaving if it has energy to spare. That is its kinetic energy along the normal, less the binding that remains and the numerical drift of the total energy, of which a hot molecule, or one with atoms that weren't kicked, is charged only its rise's share. The binding comes from the slab and the fragment calculated apart, each neutral and as it stands. Kicks are tried until one that takes it off and one that doesn't lie within 6%. That assumes that a stronger kick never does less, which can fail where the atom runs into others or can take them with it. Where that seemed likely, a weaker kick was tried too.", "limits": "This is one site and one direction, and counts only the first flight. What leaves is taken to be neutral, and the electrons stay in their lowest state that was found. Their total spin is free to change, which a real flight may be too quick for, and would then cost more. There are no vibrations, which would spread the threshold, and no spin–orbit coupling, which would lower it for a heavy open-shell atom. It isn't the ion energy at which sputtering begins, since an ion passes on only part of its energy, and that has to be turned outwards.", "check_against_measurements": "Three thresholds in r²SCAN were checked against electron-beam damage. A threshold's largest part is the energy to free an atom, which was checked by 24 elements' cohesive energies, without zero-point or spin–orbit terms. In r²SCAN those are a mean of 0.36 eV (6%) off, and the differences between elements 0.51 eV (25%), of which 94% have the right sign. The three thresholds meet the marks that were set beforehand, but those differences miss theirs, of 20%, so a comparison between elemental solids is rough. Its bonds to other elements weren't checked.", "slab": "Al₆₀F₂₄, over 83 Å². The slab was cut from the bulk crystal, with 5 atomic layers. The lowest 2 are held at the bulk's places. The modified layer is the lowest, in r²SCAN+rVV10 in our DFT code, of those that learned potentials proposed after 23,755 trial structures. A plasma leaves a layer that is less ordered, and often thicker. Its lattice is r²SCAN+rVV10's, from our DFT code. Its free atoms were relaxed in r²SCAN in VASP, to a largest force of 0.03 eV/Å.", "threshold_in_r²SCAN": {"eV": 10.3, "between_eV": [9.867, 10.41], "found": "where the spare energy vanishes, by interpolation", "the_F_leaves_just_above_it_as": "F", "ratio_to_the_frozen_removal_energy": 1.3}, "doubts": ["Some of these results are doubtful; see the notes after them."], "the_kicked_atoms": {"about": "In r²SCAN, before the kick. Bonds are judged by distance, up to 1.25 times the covalent radii's sum, but none is counted between a compound's cations, and only one for an H on a non-metal. Bader's charges scatter by about 0.1 e between like atoms.", "kicked_mass_Da": 19.0, "depth_of_the_F_under_the_highest_atom_Å": 0.0, "bonds_to_the_rest_Å": {"F–Al": [1.82, 1.82]}, "Bader_charges_e": {"the_kicked_F": -0.85, "mean_of_the_atoms_that_hold_it": {"Al": 2.55}}}, "frozen_removal_energy": {"about": "The energy to take the kicked atoms far away with every atom frozen, theirs and the slab's, as single points on the r²SCAN structure. The slab and the free atoms are each neutral, and each the lowest that a few starting spins led to. The other methods start from r²SCAN's electronic states, and only rVV10 has long-range dispersion. Nothing relaxes, so it's more than a desorption energy.", "eV": {"r²SCAN": 7.96, "r²SCAN+rVV10": 8.02, "PBEsol": 8.06, "RPBE": 7.32}, "the_methods": "agree that it costs energy", "spread_eV": 0.74, "spread_%_of_r²SCAN's": 9.3, "moments_in_r²SCAN_μB": {"free F": 1, "the slab that is left": 0.92}, "note": "The slab that is left has 0.9 μB in PBEsol and 1.0 μB in RPBE."}, "trials_in_r²SCAN": [{"kick_eV": 9.867, "outcome": "F comes clear, but would fall back", "after_fs": 52, "steps_calculated": 37, "highest_rise_Å": 3.27, "kinetic_energy_along_the_normal_eV": 1.53, "binding_that_remains_eV": 2.13, "spare_eV": -0.58, "gained_by_changes_of_spin_state_eV": 0.01, "drift_of_the_total_energy_%_of_the_kick": -0.1}, {"kick_eV": 10.41, "outcome": "F leaves", "after_fs": 48, "steps_calculated": 37, "highest_rise_Å": 3.28, "kinetic_energy_along_the_normal_eV": 2.14, "binding_that_remains_eV": 1.98, "spare_eV": 0.12, "gained_by_changes_of_spin_state_eV": 0.02, "drift_of_the_total_energy_%_of_the_kick": 0.4}, {"kick_eV": 11.44, "outcome": "F leaves", "after_fs": 41, "steps_calculated": 38, "highest_rise_Å": 3.2, "kinetic_energy_along_the_normal_eV": 3.37, "binding_that_remains_eV": 1.68, "spare_eV": 1.68, "gained_by_changes_of_spin_state_eV": 0.02, "drift_of_the_total_energy_%_of_the_kick": 0.1}], "the_slowest_flight_that_left": {"about": "In r²SCAN, after the kick of 10.41 eV. The rise, the kinetic energy and the pull are along the normal, for the centre of mass of the kicked atoms with any ligands that hung on them, less any that have broken away. Their moment is that within the PAW spheres, which hold only part of it.", "columns": ["fs", "rise_Å", "kinetic_energy_eV", "the_cell's_potential_energy_eV", "pull_back_eV_per_Å", "moment_μB"], "rows": [[5.35, 0.54, 9.08, 1.32, 4.01, 0.0], [11.3, 1.07, 6.84, 3.43, 4.05, 0.0], [16.98, 1.51, 5.23, 4.84, 3.19, 0.0], [24.87, 2.04, 3.82, 6.0, 2.21, 0.0], [34.03, 2.57, 2.87, 6.72, 1.32, 0.23], [42.61, 3.01, 2.36, 7.07, 1.04, 0.2]], "hardest_pull_eV_per_Å": 4.28, "at_a_rise_of_Å": 0.8, "as_F_comes_clear": {"angle_from_the_normal_deg": 9, "kinetic_energy_of_its_sideways_motion_eV": 0.05, "kinetic_energy_of_the_slab_eV": 1.03, "largest_move_of_an_atom_of_the_slab_Å": 0.69}}, "least_energy_of_a_particle_that_could_give_the_kick": {"about": "By the kinematics of one elastic head-on collision, from the r²SCAN threshold. They hold only for one direct hit from behind the atom, as by an electron that has crossed a thin foil, and aren't thresholds for a plasma's ions.", "an_ion_eV": {"He": 17.9, "Ne": 10.3, "Ar": 11.8, "Kr": 17.1, "Xe": 23.4}, "an_electron_keV": 82.7}, "tests_of_the_method": {"The frozen removal energy in r²SCAN on a shifted 4×4 mesh": {"eV": 7.94, "difference_eV": -0.02, "difference_%": -0.2}, "The frozen removal energy in r²SCAN with harder or semicore PAW files at 600 eV": {"eV": 7.92, "difference_eV": -0.04, "difference_%": -0.4}}, "structure": {"about": "In Å, with atoms counted from 0.", "cell": [[9.77, 0.0, 0.0], [-4.885, 8.461, 0.0], [0.0, 0.0, 28.3]], "symbols": ["Al", "Al", "Al", "Al", "Al", "Al", "Al", "Al", "Al", "Al", "Al", "Al", "Al", "Al", "Al", "Al", "Al", "Al", "Al", "Al", "Al", "Al", "Al", "Al", "Al", "Al", "Al", "Al", "Al", "Al", "Al", "Al", "Al", "Al", "Al", "Al", "Al", "Al", "F", "F", "F", "Al", "Al", "Al", "Al", "Al", "Al", "Al", "Al", "Al", "Al", "Al", "Al", "Al", "Al", "F", "F", "Al", "Al", "F", "F", "F", "F", "F", "F", "Al", "F", "F", "F", "F", "F", "F", "Al", "Al", "Al", "F", "Al", "Al", "F", "F", "F", "F", "F", "F"], "positions": [[-1.628, 2.82, 2.0], [-1.628, 5.64, 2.0], [-4.071, 7.051, 2.0], [0.814, 1.41, 2.0], [0.814, 4.23, 2.0], [3.256, 0.0, 2.0], [3.256, 2.82, 2.0], [3.256, 5.64, 2.0], [0.814, 7.051, 2.0], [5.699, 1.41, 2.0], [5.699, 4.23, 2.0], [8.141, 0.0, 2.0], [-0.814, 1.41, 4.303], [-0.814, 4.23, 4.303], [-3.256, 5.64, 4.303], [1.628, 0.0, 4.303], [1.628, 2.82, 4.303], [-0.814, 7.051, 4.303], [4.071, 1.41, 4.303], [4.071, 4.23, 4.303], [1.628, 5.64, 4.303], [6.513, 0.0, 4.303], [6.513, 2.82, 4.303], [4.071, 7.051, 4.303], [0.0, 0.027, 6.638], [0.028, 2.811, 6.644], [2.437, 1.389, 6.647], [4.892, -0.01, 6.645], [4.869, 2.772, 6.638], [7.291, 1.41, 6.651], [-3.961, 7.081, 8.902], [0.859, 1.417, 9.143], [3.317, 0.008, 8.964], [0.794, 7.017, 8.979], [5.709, 1.364, 9.137], [8.102, -0.087, 8.883], [-1.082, 1.337, 11.099], [6.68, 2.997, 11.116], [-6.531, 3.775, 14.378], [-5.333, 3.772, 16.339], [-4.402, 5.357, 14.399], [-2.442, 4.258, 6.638], [-2.414, 7.042, 6.644], [-0.005, 5.619, 6.647], [2.45, 4.22, 6.645], [2.426, 7.002, 6.638], [4.849, 5.641, 6.651], [-6.403, 11.311, 8.902], [-1.583, 5.648, 9.143], [0.875, 4.238, 8.964], [-1.648, 11.248, 8.979], [3.266, 5.594, 9.137], [5.66, 4.144, 8.883], [-3.525, 5.568, 11.099], [4.237, 7.227, 11.116], [-9.293, 10.637, 14.378], [-5.016, 6.415, 16.338], [-3.489, 9.417, 15.357], [-1.047, 10.824, 15.355], [-2.57, 10.646, 16.332], [-4.413, 10.641, 14.379], [-7.458, 10.646, 16.338], [-6.844, 9.587, 14.398], [-4.094, 8.004, 14.386], [-5.007, 9.605, 16.342], [-5.932, 5.182, 15.363], [0.476, 5.366, 14.379], [2.315, 5.37, 16.337], [-8.973, 8.005, 14.378], [-0.128, 9.601, 16.337], [-2.564, 5.375, 16.342], [-1.97, 6.411, 14.379], [-3.489, 6.597, 15.366], [-1.046, 5.187, 15.357], [1.395, 6.594, 15.355], [2.919, 6.406, 14.378], [-8.375, 9.413, 15.363], [-5.931, 10.827, 15.366], [-1.967, 9.596, 14.379], [-7.775, 8.002, 16.339], [-6.536, 12.235, 14.386], [-0.443, 3.778, 16.338], [-2.885, 8.009, 16.338], [-9.897, 6.415, 16.332]], "held_atoms": [0, 1, 2, 3, 4, 5, 6, 7, 8, 9, 10, 11, 12, 13, 14, 15, 16, 17, 18, 19, 20, 21, 22, 23], "kicked_atoms": [64], "direction_of_the_kick": [0, 0, 1], "moves_of_over_0.2_Å_by_the_end_of_the_trial_at_10.41_eV": {"Al 57": [0.2, -0.09, 0.13], "F 60": [-0.16, -0.28, 0.61], "F 64": [0.13, 0.25, 3.28], "Al 77": [-0.18, 0.13, 0.15]}}, "notes_on_the_results": {"doubts": ["At 9.867 eV much binding remained where the trajectory stopped, 2.13 eV (22% of the kick). That usually means that the fragment still shares charge with the slab, which r²SCAN exaggerates. Any further loss to the slab is neglected.", "At 10.41 eV much binding remained where the trajectory stopped, 1.98 eV (19% of the kick). That usually means that the fragment still shares charge with the slab, which r²SCAN exaggerates. Any further loss to the slab is neglected."]}, "run_times": ["r²SCAN relaxation in VASP (84 atoms): 916 s on 32 vCPUs (Intel Xeon).", "single point in VASP (r²SCAN), 9 runs (83 to 84 atoms): 197 to 4,251 s each on 32 vCPUs (AMD EPYC, Intel Xeon).", "single points of a free atom or molecule in VASP, in several spin states (r²SCAN), 2 runs (1 atoms): 45 to 84 s each on 16 vCPUs (AMD EPYC).", "a leg of a r²SCAN trajectory in VASP, 5 runs (84 atoms): 2,460 to 6,500 s each on 32 vCPUs (AMD EPYC, Intel Xeon).", "single points in VASP (r²SCAN, r²SCAN+rVV10, PBEsol, RPBE), 2 runs (83 to 84 atoms): 427 to 535 s each on 32 vCPUs (AMD EPYC).", "single points of a free atom or molecule in VASP, in several spin states (r²SCAN, r²SCAN+rVV10, PBEsol, RPBE) (1 atoms): 59 s on 16 vCPUs (AMD EPYC).", "r²SCAN single point in VASP, with Bader's charges by critic2 (84 atoms): 260 s on 32 vCPUs (AMD EPYC)."]}